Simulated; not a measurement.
{"formula": "NiPS3", "space_group": "R-3", "property": "orbital make-up of the electronic states", "method": {"name": "r²SCAN+rVV10, with Löwdin's projections of the states", "program": "our DFT code", "known_error": "In our tests on 61 crystals, our DFT code and VASP agreed within 0.05 eV on a centre and 1 point on a share nine times in ten, but another choice of orbitals often changes a share by 10 to 60% of itself, and typically moves a centre by 0.1 eV, or by 0.3 for an early metal's d and 0.7 for a metal's p."}, "notes": ["Our DFT code projects the states on free atoms' orbitals, made orthogonal by Löwdin's method, and our own script averages over energy, so counts and shares are approximate.", "A shell's centre is the mean energy of the middle 80% of its filled states, over all its element's atoms, and its marks are the means around their 10% and 90% points. Its count includes its share of the bonds, so a formally empty shell has one too.", "Energies are from the valence-band top, and states are counted down to −12 eV, or −17 for P 3p and S 3p. A shell may have gaps between its marks, so its centre is a mean and needn't be a level. Weight in a distant band can pull a mark far out, and the centre too.", "The shares of the highest filled and the lowest empty state are means over any states that are degenerate with them. Those within 0.3 eV can differ, since a flatter band nearby can outweigh that state.", "The rest of the states lies in shells that aren't named, such as most elements' outer s, or in no orbital, as between the atoms. Most metals' empty p shells aren't projected on, so their neighbours' counts and shares take in part of that weight.", "The remaining notes are on the crystal's structure and ground state.", "Without a U, the gap in r²SCAN+rVV10 of a compound with moments on an open d shell can be several times too narrow.", "r²SCAN+rVV10 can choose the wrong magnetic order, or give one to a crystal that really has none."], "structure": {"cell": {"a": 5.807, "c": 19.025}, "sites": [["Ni", "6c", 0, 0, 0.1666], ["P", "6c", 0, 0, 0.4431], ["S", "18f", 0.0001, 0.3424, 0.4198]], "relaxed_in": "r²SCAN+rVV10", "starting_structure": "a calculated one from the Open Quantum Materials Database"}, "values": {"filled_shells": {"Ni 3d": {"electrons_per_atom": 8.5, "centre_eV": -2.2, "lower_mark_eV": -4.2, "upper_mark_eV": -0.8}, "P 3p": {"electrons_per_atom": 2.9, "centre_eV": null, "lower_mark_eV": null, "upper_mark_eV": -2.4}, "S 3p": {"electrons_per_atom": 4.6, "centre_eV": -3.18, "lower_mark_eV": -6.7, "upper_mark_eV": -0.7}}, "shares_within_0.3_eV_of_the_valence_band_top_percent": {"S 3p": 68, "Ni 3d": 25, "P 3p": 3, "the rest": 4}, "shares_within_0.3_eV_of_the_conduction_band_bottom_percent": {"Ni 3d": 62, "S 3p": 26, "P 3p": 5, "the rest": 6}, "shares_of_the_highest_filled_state_percent": {"S 3p": 70, "Ni 3d": 24, "P 3p": 2, "the rest": 4}, "shares_of_the_lowest_empty_state_percent": {"Ni 3d": 65, "S 3p": 21, "P 3p": 7, "the rest": 7}}, "ground_state": {"method": "r²SCAN+rVV10", "program": "our DFT code", "energy_above_hull_meV_per_atom": 0, "magnetic_order": "antiferromagnetic"}, "notes_on_the_results": {"notes": ["Part of P 3p lies far down, among the s bands, which pull its lower mark down to −13.8 eV, and can pull its centre too, which comes out at −7.54 eV, so neither is given as a value."]}, "run_times": {"this_property": ["Our DFT code, r²SCAN+rVV10 single point with density of states (20 atoms, 60 k-points, 594-point k-mesh for the density of states, spin-polarised): 96 s on 16 vCPUs (AMD EPYC)."]}}